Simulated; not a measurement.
{"formula": "ScMgSn", "space_group": "P6_3/mmc", "property": "Mössbauer parameters", "of": {"nucleus": "119Sn"}, "method": {"name": "r²SCAN", "program": "dft", "known_error": "In our tests its isomer shifts missed 27 measured ones by 0.12 mm/s on average, and its splittings were typically a quarter off, and too large for tin(II)."}, "notes": ["The parameters are for atoms at rest. Velocities are for the γ ray of 23.87 keV. The splitting has the sign of eQVzz, for the excited level's tabulated quadrupole moment Q of −132 mb (Stone, IAEA, INDC(NDS)-0833, 2021).", "The isomer shift is against CaSnO₃ or SnO₂, from the density at the nucleus by a straight line that is fitted to the measured shifts of 27 sites. How well it ranks similar crystals hasn't been tested.", "Spin–orbit coupling is left out, which can move the gradients at and beside Sn. In our tests it moved some heavy elements' by next to nothing, and Bi's in Bi₂Se₃ by over half."], "caution": "The crystal's structure or ground state is in some doubt; see the notes after the results.", "values": {"sites": {"Sn": {"isomer_shift_mm_per_s": 1.72, "quadrupole_splitting_mm_per_s": -0.24, "Vzz_1e21_V_per_m2": 2.85, "asymmetry": 0, "Vzz_axis": "along c"}}}, "structure": {"cell": {"a": 4.839, "c": 6.491}, "sites": [["Sc", "2a", 0, 0, 0], ["Mg", "2c", "1/3", "2/3", 0.25], ["Sn", "2d", "1/3", "2/3", 0.75]], "relaxed_in": "r²SCAN", "starting_structure": "a calculated one from the Alexandria database"}, "ground_state": {"method": "r²SCAN", "program": "dft", "energy_above_hull_meV_per_atom": 60, "magnetic_order": "none"}, "notes_on_the_results": {"notes": ["By Löwdin's projections, Sn's valence shell holds 1.55 s and 3.89 p electrons, of which the p orbital along the axis of Vzz holds 1.31 electrons, and the two across it 1.29 each on average. These counts move charge from anions to cations, so they compare only between sites with like neighbours, and to about 0.03 electron. In our tests an imbalance of under 0.2 electron followed the gradient poorly. In a few test crystals an s electron was worth about +3.6 mm/s of shift, and a p electron −0.4.", "The remaining notes are on the crystal's structure and ground state.", "The crystal lies 60 meV per atom above another structure of this formula, one from our own calculations in space group I4/mmm."]}, "run_times": {"this_property": ["r²SCAN single point with electric field gradients (6 atoms, 3,757 k-points): 12 s on 16 vCPUs (Intel Xeon).", "r²SCAN single point with electric field gradients (6 atoms, 1,690 k-points): 21 s on 4 vCPUs (Intel Xeon).", "r²SCAN single point (6 atoms, 800 k-points): 15 s on 4 vCPUs (Intel Xeon).", "Together these used 5.6 vCPU-minutes."]}}